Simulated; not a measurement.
{"formula": "NiCr2S4", "space_group": "C2/m", "property": "surface energy and band edges", "of": {"face": "(2 0 -1)", "termination": "S, with Cr at 0.25 Å beneath it as cut"}, "method": {"name": "r²SCAN on a slab, with HSE06 for the band edges that are marked so", "program": "dft", "known_error": "Magnets with a gap are untested, and on ten faces of other crystals ionisation energies were on average 0.8 eV too low in r²SCAN and 0.4 eV off in HSE06, and up to 1.7 and 1.1 too low."}, "notes": ["The slab was started in the crystal's magnetic order, and no other was tried at the face.", "The band edges are the crystal's own, and leave out the face's states in the gap.", "The moments are sizes, for each element's outermost atoms, however deep those lie. Each is within a sphere whose radius is about 0.4 of its atom's shortest bond, so a change in that bond at the face changes the value by that alone.", "The cut breaks 9.2 Cr–S (2.41 Å) bonds per nm², for the two new faces together.", "The slab's atoms weren't shaken in DFT, so any distortion that orders the orbitals at the face may have been missed. In our tests with a U on six faces whose ions have a choice of orbitals, shaking lowered two surface energies, by 12 and 23%.", "The slab is bare and stoichiometric. A learned potential (PET-OMat) chose its cut and starting positions, from which r²SCAN relaxed it, with its middle held. A reconstruction may have been missed.", "The remaining notes are on the crystal's structure and ground state.", "A real form can lie above another if it is made at high pressure or temperature. DFT can also misrank two forms, as r²SCAN puts rutile above anatase, and hcp Co above bcc.", "r²SCAN's large moments can open a gap in a chalcogenide or pnictide of Fe, Co or Ni that is really a metal, as FeSe is, though a real gap may also be over twice as wide.", "r²SCAN can choose the wrong magnetic order, or give one to a crystal that really has none."], "caution": "The crystal's structure or ground state is in some doubt; see the notes after the results.", "values": {"surface_energy_J_per_m2": 0.58, "ionisation_energy_eV": 5.66, "electron_affinity_eV": 5.22, "ionisation_energy_hse06_eV": 6.26, "electron_affinity_hse06_eV": 4.68, "gap_at_face_eV": 0.29, "filled_surface_states_above_valence_top_eV": 0.15, "tensile_surface_stress_averaged_over_directions_N_per_m": 1.1, "outer_atoms_move_out_from_slab_middle_A": {"S": 0.02}, "moment_within_spheres_of_topmost_atoms_μB": {"Cr": 2.54, "Ni": 1.31}, "their_moment_within_spheres_in_the_crystal_μB": {"Cr": 2.62, "Ni": 1.31}}, "structure": {"cell": {"a": 12.469, "b": 3.445, "c": 5.898, "beta": 117}, "sites": [["Ni", "2a", 0, 0, 0], ["Cr", "4i", 0.262, 0, 0.2818], ["S", "4i", 0.1208, 0, 0.4474], ["S", "4i", 0.3656, 0, 0.0214]], "relaxed_in": "r²SCAN", "starting_structure": "a calculated one from the Materials Project", "slab": {"atoms": 42, "thickness_A": 15.5, "surface_cell": {"a": 3.44, "b": 12.69, "gamma": 90.0}}}, "ground_state": {"method": "r²SCAN", "program": "dft", "energy_above_hull_meV_per_atom": 10, "magnetic_order": "antiferromagnetic"}, "notes_on_the_results": {"notes": ["The remaining notes are on the crystal's structure and ground state.", "The crystal lies 10 meV per atom above another structure of this formula, one from our own calculations in space group I4_1md.", "Against the structure on which the magnetic orders were first compared, the lowest one's relaxation strains the crystal by up to 1.7% and shifts atoms by up to 0.06 Å."]}, "run_times": {"this_property": ["The learned potential PET-OMat, first guess at the structure, which DFT may not use (14 atoms): 11 s on 4 vCPUs (AMD EPYC).", "The learned potential PET-OMat, screening and relaxations of candidate slabs, 4 runs: from 2.0 min (at most 200 atoms, 2 faces) to 5.3 min (at most 96 atoms, 13 faces) on 16 vCPUs, summing to 12 min.", "r²SCAN relaxation in a fixed cell, 8 runs (spin-polarised, cell with vacuum): from 22 s (28 atoms, 14 k-points, 5 steps) to 9.6 min (84 atoms, 24 k-points, 8 steps) on 16 vCPUs, summing to 27 min.", "r²SCAN single point, 12 runs (spin-polarised): from 10 s (28 atoms, 10 k-points, cell with vacuum) to 12 min (126 atoms, 32 k-points, cell with vacuum) on 16 vCPUs (AMD EPYC), summing to 37 min.", "r²SCAN single point with band energies, 2 runs (spin-polarised): 9 s (14 atoms, 135 k-points, bands at 1 k-point) and 54 s (42 atoms, 27 k-points, bands at 23 k-points, cell with vacuum) on 16 vCPUs (AMD EPYC).", "r²SCAN single point with band energies (14 atoms, 36 k-points, bands at 1 k-point, spin-polarised): 12 s on 4 vCPUs (AMD EPYC).", "HSE06 single point with band energies (14 atoms, 36 k-points, bands at 3 k-points, spin-polarised): 33 s on 16 vCPUs (AMD EPYC).", "HSE06 single point, 2 runs (spin-polarised, cell with vacuum): 2.2 min (28 atoms, 10 k-points) and 10 min (56 atoms, 6 k-points) on 16 vCPUs (AMD EPYC).", "HSE06 single point, with its SCF unconverged, 2 runs (84 atoms, 6 k-points, spin-polarised, cell with vacuum): 72 min to 2.1 h each on 32 vCPUs (Intel Xeon).", "Together these used 129 vCPU-hours.", "These runs were for 3 cuts of its faces together."]}}